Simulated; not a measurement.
{"formula": "NaCuHfS3", "space_group": "Cmcm", "property": "Bader charges", "method": {"name": "r²SCAN, with Bader's analysis of the density", "program": "our DFT code", "known_error": "In our tests on over 100 crystals, our DFT code's and VASP's mean charges of an element differed by 0.01 e in the median, and by about 0.3 e at most, in perchlorates, where our DFT code's match a calculation with all the electrons."}, "notes": ["A Bader charge is not an oxidation state: in a salt it's usually smaller, and in an alloy it also counts how the atoms share the space.", "Our own script averages the atoms' charges, and gives any maximum of the density on a bond between two like atoms of a non-metal or metalloid to those atoms.", "The values leave out spin–orbit coupling.", "The remaining notes are on the crystal's structure and ground state.", "r²SCAN puts Cu's and Ag's filled d levels too high, so such a compound's gap is typically 0.6 to 1.1 eV too narrow, and can close."], "caution": "The crystal's structure or ground state is in some doubt; see the notes after the results.", "values": {"mean_charges_e": {"Na": 0.89, "Cu": 0.42, "Hf": 2.22, "S": -1.18}, "mean_basin_volumes_Å3": {"Na": 9.7, "Cu": 12.3, "Hf": 12.2, "S": 27.2}}, "structure": {"cell": {"a": 3.677, "b": 12.966, "c": 9.718}, "sites": [["Na", "4c", 0, 0.2509, 0.25], ["Cu", "4c", 0, 0.5324, 0.25], ["Hf", "4a", 0, 0, 0], ["S", "4c", 0, 0.9243, 0.25], ["S", "8f", 0, 0.3696, 0.5571]], "relaxed_in": "r²SCAN", "starting_structure": "a calculated one from the Open Quantum Materials Database"}, "ground_state": {"method": "r²SCAN", "program": "our DFT code", "energy_above_hull_meV_per_atom": 7, "magnetic_order": "none"}, "notes_on_the_results": {"notes": ["The remaining notes are on the crystal's structure and ground state.", "The crystal lies 7 meV per atom above another structure of this formula, one built by analogy with a form of NaCuHfSe₃, in space group Pnma."]}, "run_times": {"this_property": ["Our DFT code, r²SCAN single point with Bader charges (12 atoms, 160 k-points): 44 s on 4 vCPUs (Intel Xeon)."]}}